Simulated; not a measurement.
{"formula": "MnVO4", "space_group": "C2/m", "property": "electric field gradients and quadrupole couplings", "method": {"name": "r²SCAN+U (U = 1.7 eV on Mn and 1 eV on V)", "program": "dft", "known_error": "In our tests on 74 crystals, none a known magnet or with a U, 83 quadrupole couplings lay typically 10% from the measured ones, but small ones can be far off, and in four salts with nearly degenerate d orbitals Fe's Mössbauer splittings were mostly 1.6 to 3 times too large."}, "notes": ["The gradients are for atoms at rest. Vzz is the tensor's principal value of largest size. A coupling is the size of eQVzz/h, for the isotope's tabulated quadrupole moment Q (Stone, IAEA, INDC(NDS)-0833, 2021). A site's number counts its element's sites in the structure's order.", "The gradients are those of the magnetic state, whose order, uneven filling of the orbitals or slight distortion can give a site a gradient or an asymmetry that the structure's symmetry forbids. Where it makes a site's atoms differ, the largest is given. An NQR line leaves out the hyperfine field of that order, which would split it.", "The remaining notes are on the crystal's structure and ground state.", "In our tests on oxides, the gap in r²SCAN with a U missed measured ones by 0.5 eV on average, and was about as often too wide as too narrow.", "r²SCAN+U can choose the wrong magnetic order, or give one to a crystal that really has none."], "caution": "Some of these results are doubtful; see the notes after them.", "values": {"sites": {"Mn": {"Vzz_1e21_V_per_m2": -0.52, "asymmetry": 0.54, "isotope": "55Mn", "quadrupole_coupling_size_MHz": 4.14, "highest_NQR_line_MHz": 1.18}, "V": {"Vzz_1e21_V_per_m2": -3.6, "asymmetry": 0.07, "Vzz_axis": "towards a neighbouring O", "isotope": "51V", "quadrupole_coupling_size_MHz": 4.53, "highest_NQR_line_MHz": 0.97}, "O1": {"Vzz_1e21_V_per_m2": -4.38, "asymmetry": 0.67, "isotope": "17O", "quadrupole_coupling_size_MHz": 2.71, "highest_NQR_line_MHz": 0.757}, "O2": {"Vzz_1e21_V_per_m2": -2.11, "asymmetry": 0.89, "isotope": "17O", "quadrupole_coupling_size_MHz": 1.31, "highest_NQR_line_MHz": 0.352}, "O3": {"Vzz_1e21_V_per_m2": 4.97, "asymmetry": 0.74, "isotope": "17O", "quadrupole_coupling_size_MHz": 3.08, "highest_NQR_line_MHz": 0.85}, "O4": {"Vzz_1e21_V_per_m2": -6.54, "asymmetry": 0.44, "isotope": "17O", "quadrupole_coupling_size_MHz": 4.05, "highest_NQR_line_MHz": 1.17}}}, "structure": {"cell": {"a": 11.567, "b": 3.694, "c": 6.96, "beta": 106.25}, "sites": [["Mn", "4i", 0.2046, 0, 0.3011], ["V", "4i", 0.1021, 0, 0.7422], ["O", "4i", 0.0507, 0, 0.3485], ["O", "4i", 0.1324, 0, 0.9835], ["O", "4i", 0.2596, 0, 0.6657], ["O", "4i", 0.3696, 0, 0.3002]], "relaxed_in": "r²SCAN+U (U = 1.7 eV on Mn and 1 eV on V)", "starting_structure": "a calculated one from the Alexandria database"}, "ground_state": {"method": "r²SCAN+U", "program": "dft", "energy_above_hull_meV_per_atom": 18, "magnetic_order": "antiferromagnetic"}, "notes_on_the_results": {"notes": ["By Löwdin's projections, V's d orbitals hold 3.18 electrons, and dxy + dx²−y² − (dxz + dyz)/2 − dz² is −0.05, with z along the axis of Vzz. These counts move charge from anions to cations, so they compare only between sites with like neighbours, and to about 0.03 electron. A positive imbalance makes Vzz more positive, but uneven p orbitals, which aren't counted, often outweigh it.", "Where the asymmetry is near 1, Vzz's sign and axis say little.", "The remaining notes are on the crystal's structure and ground state.", "Another structure of this formula, one from the Materials Project in space group Imma, lies 13 meV per atom below the crystal.", "The electrons with a U may settle in several states, and this is the lowest that a search found in this cell."]}, "run_times": {"this_property": ["r²SCAN+U single point with electric field gradients (24 atoms, 144 k-points, spin-polarised): 34 s on 16 vCPUs (Intel Xeon).", "r²SCAN+U single point (24 atoms, 144 k-points, spin-polarised): 31 s on 16 vCPUs (Intel Xeon).", "Together these used 17 vCPU-minutes."]}}